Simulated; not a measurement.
{"property": "core-level binding energies and their shifts (XPS)", "surface": "amorphous SiO₂ with 4.1 OH per nm²", "species": "SiH(NMe2)3 (tris(dimethylamino)silane), adsorbed whole. No atom of it is within bonding distance of the surface. It accepts 2 hydrogen bonds.", "structure_from": "r²SCAN+rVV10 in our DFT code relaxed it, after a search with a learned potential. It's the lowest structure found in which the adsorbate stays whole, and its reactions, which may lead lower, weren't searched for. In that functional it lies at -1.26 eV from the clean slab and the free adsorbate.", "series": ["Core levels after adsorption of the dimethylaminosilanes on amorphous SiO₂ with 4.1 OH per nm², changing the number of amino groups", "Core levels after adsorption of SiH(NMe2)3 on hydroxylated amorphous oxides, changing the oxide", "Core levels after adsorption of SiH(NMe2)3 on hydroxylated SiO₂, changing its form and face", "Core levels after adsorption of SiH(NMe2)3 on the metals, nitrides and oxides that meet in selective deposition, changing the surface", "Core levels after adsorption of SiH(NMe2)3 on amorphous SiO₂, changing how the surface is ended"], "slab": "The slab was cut from a glass that the learned potential PET-MAD-S 1.6 quenched from the melt, and that r²SCAN+rVV10 relaxed to zero stress. Its lower part is held, and the cut bonds there are capped with H or OH. That potential chose which silanols to condense, and annealed the top, and r²SCAN+rVV10 then chose among several forms. Here its cell has 60 O, 30 Si, 31 H, 6 C and 3 N in all, on 1.45 nm², which makes 0.69 of the added species per nm². This is one patch of 1.5 nm² of one glass, whose sites differ from each other and from other patches'. It has strained small rings, and hollows about 5 Å deep. The clean face is metastable, as a rearranged form of a slab of 101 atoms lies about 1.6 eV lower in r²SCAN+rVV10.", "definition": "A binding energy is the energy that takes one electron out of that atom's core shell, with the other electrons relaxed and the nuclei held, as in the main line of an X-ray photoelectron spectrum (XPS). It counts from the clean face's vacuum level, with the substrate's own lines held where they are on the clean face, as spectra are aligned in practice. A measured spectrum counts from the sample's Fermi level, and so lies several eV lower, so it's the distances between the lines here, the substrate's included, that compare with one. A shift is this line less the other, so that a positive one is a higher binding energy. Its initial-state part is the change in the depth of the shell's Kohn–Sham level without a hole, and its final-state part is the rest, which is negative where the hole is better screened. Satellites, multiplets and vibrations are left out.", "method": "Plane-wave PAW DFT in VASP 6.6.1, in r²SCAN, HSE06 and PBEsol, all on that one structure, with a cutoff of 450 eV, real-space projectors, Gaussian smearing of 0.05 eV, the Γ point, and the Coulomb kernel cut off across the vacuum. The PAW files are O, Si_GW, H, C and N_GW. Each energy is the difference of two self-consistent total energies, with and without the hole (ΔSCF). The hole is spherical and has no spin, and the rest of the core is frozen. The runs have no spin. The electron leaves the slab. Our own classical correction turns the thin slab, with a hole in every cell, into a thick solid with one hole. It treats the hole as a charge in a layered dielectric (after Komsa and Pasquarello, Phys. Rev. Lett. 110, 095505, 2013), whose permittivity is the slab's own answer to a field in r²SCAN. With a hole the bands' fillings are held, with few or no empty bands, so VASP's warnings of too few bands and of their order are expected. The energy is minimised until a step gains under 3 meV, or for at most 16 steps (twice, if those still gain over 30), in PBEsol from the ground state's orbitals, and then in each other functional from the last one's. That aims at the state which grows out of the ground state, though where the hole pulls an empty level down, electrons can drift into it. Charges are Bader's, from critic2, and count the hole's own. They're only a rough guide to a shift, since a hole makes its atom's basin swell, and the border between two atoms of one element moves easily. So a species' gain of Bader electrons overstates what the hole draws from the slab, most of all where its atom is bonded to the surface. A bond here is a distance within about 0.4 Å of the sum of two covalent radii.", "scale": "The calculation gives only differences, so each functional is made to match one measured line of each element, which no shift depends on: Si 2p3/2 at 107.1 eV in SiH4 gas (our estimate from the 107.3 eV that Ozaki et al., 2016 give for Si 2p, which we take for the doublet's centre); N 1s at 405.52 eV in NH3 gas (as given by Jana and Herbert, 2023); C 1s at 290.84 eV in CH4 gas (as given by Wang and Chong, 2025); O 1s at 539.9 eV in H2O gas (as given by Ozaki et al., 2016).", "known_errors": "Our lab check was on OH, water and small molecules on oxides, half of them on TiO₂. r²SCAN missed 14 measured shifts between two lines of one element in one sample by 0.30 eV on average, or 11% of their mean size (HSE06 by 0.31 eV and PBEsol by 0.29 eV), and by 1.1 at most, and had the right sign in 14 of the 14 of 0.2 eV or more. It missed 4 distances between lines of unlike elements by 0.34 eV on average, or 0.16% (HSE06 by 0.26 eV and PBEsol by 0.53 eV), and by 0.5 at most. That met our own marks. It had no case like this one, with such a species on this sort of substrate, so these values' errors may be larger. On the molecules by which we chose the PAW files, r²SCAN's shifts differed on average from those of all-electron PySCF, whose whole core relaxes, by 0.18 eV for Si (7%; 6 molecules; 0.11 eV in the final-state part alone), 0.04 eV for N (1%; 8 molecules; 0.02 eV in the final-state part alone), 0.05 eV for C (1%; 10 molecules; 0.03 eV in the final-state part alone) and 0.03 eV for O (2%; 8 molecules; 0.05 eV in the final-state part alone). In tests on a few insulators and semiconductors, a line moved by 0.03 eV on average and 0.16 at most with the holes twice as far apart, at the same coverage (21 holes, in PBEsol); by 0.03 eV on average and 0.10 at most with a thicker slab (9 holes, in PBEsol); by 0.01 eV on average and 0.08 at most with a finer k-mesh (15 holes, in PBEsol); by 0.03 eV on average and 0.13 at most with a cutoff of 600 eV and exact projectors (9 holes, in r²SCAN). Between our thin slabs of one compound, the distance of the substrate's own lines from each other varies by up to about 0.4 eV (0.7 in SrTiO₃). No shift of a surface species from a free molecule was checked against measurements, and such a one also has the error of the face's vacuum level. The lines are for this coverage, and include the field of the species in the other cells. In three PBEsol tests outside metals, a quarter of the coverage moved a line by 0.14 to 0.37 eV, or 14 to 27% of the species' change to the vacuum level. A line also depends on its structure: bonds 0.02 Å shorter moved one molecule's Hf 4f by 0.22 eV.", "substrate": {"about": "Its own lines are of a hole on one atom near the clean slab's middle, which is only 5 Å under its outermost atoms, moved by their initial-state shifts to the mean of that element's atoms there.", "binding_energy_eV": {"Si 2p3/2": {"r²SCAN": 108.86, "HSE06": 108.91, "PBEsol": 108.59}, "O 1s": {"r²SCAN": 538.2, "HSE06": 538.17, "PBEsol": 538.16}}, "standard_deviation_of_those_atoms'_levels_in_r²SCAN_eV": {"Si": 0.18, "O": 0.16}, "electronic_permittivity_in_the_slab's_middle_in_r²SCAN": 2.3, "change_of_the_vacuum_level_from_the_clean_face's_in_r²SCAN_eV": -0.63}, "lines": [{"line": "Si 2p3/2", "atom": "Si1", "which_is": "Si in SiH(NMe2)3 (which has no bond to the surface), bonded to H and 3 N", "atoms_like_it_with_itself": 1, "bond_lengths_ang": {"H": [1.48], "N": [1.69, 1.75, 1.75]}, "height_over_the_clean_face's_outermost_heavy_atom_ang": 0.3, "binding_energy_eV": {"r²SCAN": 106.75, "HSE06": 106.79, "PBEsol": 106.62}, "shifts": [{"from": "the substrate's own line", "eV": {"r²SCAN": -2.11, "HSE06": -2.12, "PBEsol": -1.96}, "initial-state_part_in_r²SCAN_eV": -1.71, "final-state_part_in_r²SCAN_eV": -0.4}, {"from": "free SiH(NMe2)3's Si bonded to H and 3 N", "eV": {"r²SCAN": 0.59, "HSE06": 0.58, "PBEsol": 0.54}, "initial-state_part_in_r²SCAN_eV": 1.25, "final-state_part_in_r²SCAN_eV": -0.66}], "in_r²SCAN": {"bader_charge_without_and_with_the_hole_e": [2.97, 2.72], "species'_gain_of_bader_electrons_with_the_hole": 0.08, "correction_for_the_hole's_images_already_included_eV": 2.41}}, {"line": "N 1s", "atom": "N2", "which_is": "N in SiH(NMe2)3 (which has no bond to the surface), bonded to 2 C and Si", "atoms_like_it_with_itself": 1, "bond_lengths_ang": {"C": [1.45, 1.46], "Si": [1.69]}, "height_over_the_clean_face's_outermost_heavy_atom_ang": 0.4, "binding_energy_eV": {"r²SCAN": 403.99, "HSE06": 404.02, "PBEsol": 404.1}, "shifts": [{"from": "free SiH(NMe2)3's N bonded to 2 C and Si", "eV": {"r²SCAN": 0.23, "HSE06": 0.21, "PBEsol": 0.18}, "initial-state_part_in_r²SCAN_eV": 0.9, "final-state_part_in_r²SCAN_eV": -0.67}], "in_r²SCAN": {"bader_charge_without_and_with_the_hole_e": [-1.61, -1.34], "species'_gain_of_bader_electrons_with_the_hole": 0.06, "correction_for_the_hole's_images_already_included_eV": 2.41}}, {"line": "N 1s", "atom": "N3", "which_is": "N in SiH(NMe2)3 (which has no bond to the surface), bonded to 2 C and Si", "atoms_like_it_with_itself": 2, "bond_lengths_ang": {"C": [1.46, 1.47], "Si": [1.75]}, "hydrogen_bonds": ["accepted from O, 1.76 Å from the H"], "height_over_the_clean_face's_outermost_heavy_atom_ang": 0.5, "binding_energy_eV": {"r²SCAN": 404.35, "HSE06": 404.38, "PBEsol": 404.47}, "shifts": [{"from": "free SiH(NMe2)3's N bonded to 2 C and Si", "eV": {"r²SCAN": 0.61, "HSE06": 0.6, "PBEsol": 0.57}, "initial-state_part_in_r²SCAN_eV": 1.39, "final-state_part_in_r²SCAN_eV": -0.78}], "in_r²SCAN": {"bader_charge_without_and_with_the_hole_e": [-1.55, -1.34], "species'_gain_of_bader_electrons_with_the_hole": 0.1, "range_of_the_like_atoms'_initial-state_shifts_from_this_one_eV": [0.0, 0.25], "correction_for_the_hole's_images_already_included_eV": 2.41}}, {"line": "C 1s", "atom": "C4", "which_is": "C in SiH(NMe2)3 (which has no bond to the surface), bonded to 3 H and N", "atoms_like_it_with_itself": 6, "bond_lengths_ang": {"H": [1.09, 1.09, 1.1], "N": [1.47]}, "height_over_the_clean_face's_outermost_heavy_atom_ang": -0.5, "binding_energy_eV": {"r²SCAN": 291.09, "HSE06": 291.11, "PBEsol": 291.0}, "shifts": [{"from": "free SiH(NMe2)3's C bonded to 3 H and N", "eV": {"r²SCAN": -0.04, "HSE06": -0.03, "PBEsol": -0.11}, "initial-state_part_in_r²SCAN_eV": 0.85, "final-state_part_in_r²SCAN_eV": -0.89}], "in_r²SCAN": {"bader_charge_without_and_with_the_hole_e": [0.31, -0.8], "species'_gain_of_bader_electrons_with_the_hole": 0.07, "range_of_the_like_atoms'_initial-state_shifts_from_this_one_eV": [-0.41, 0.21], "correction_for_the_hole's_images_already_included_eV": 2.34}}], "agreement_of_the_functionals": {"shifts_whose_sign_they_agree_on": 4, "shifts_whose_sign_they_disagree_on": 0, "other_shifts_within_0.1_eV_of_zero_in_one_or_more": 1, "their_mean_span": "0.08 eV, or 11% of the shifts' mean size"}, "clean_face's_top_atoms'_binding_energies_in_r²SCAN_eV": ["Si bonded to 4 O, 1.7 Å deep: 108.88"], "structure": {"about": "In Å, with z along the outward normal. The atoms with lines are numbered, and the rest of the species and the slab's nearest atoms follow.", "cell_ang": [[12.048, 0.0, 0.0], [-0.184, 12.041, 0.0], [0.0, 0.0, 24.0]], "atoms": ["Si1 0.00 0.00 0.00", "N2 1.59 0.59 0.07", "N3 -0.26 -1.71 0.25", "C4 0.41 -2.51 -0.79", "H -0.45 0.23 -1.39", "C -2.15 0.22 1.84", "N -1.02 0.84 1.14", "C -0.56 2.05 1.82", "H -2.50 -0.67 1.32", "H -2.98 0.93 1.90", "H -1.88 -0.05 2.87", "H -0.22 1.84 2.83", "H -1.37 2.78 1.88", "H 0.27 2.50 1.26", "C 2.38 0.53 1.29", "C 2.35 1.05 -1.08", "H 1.77 0.16 2.13", "H 2.76 1.52 1.56", "H 3.24 -0.14 1.17", "H 2.71 2.07 -0.93", "H 1.72 1.04 -1.97", "H 3.21 0.40 -1.26", "C -0.07 -2.32 1.56", "H 0.99 -2.50 1.77", "H -0.60 -3.28 1.60", "H -0.48 -1.68 2.35", "H -0.04 -3.51 -0.83", "H 0.28 -2.03 -1.76", "H 1.49 -2.62 -0.60", "H -2.00 1.53 -0.05", "H -1.85 -2.17 -0.33", "O 0.23 -1.57 -4.25", "O -0.04 1.11 -3.87", "O 1.23 -3.92 -3.24", "O -2.73 -2.57 -0.55", "O -2.75 1.90 -0.61", "O 0.74 -6.03 -1.59", "O 5.59 -0.69 -0.32", "H 5.86 0.24 -0.45", "Si 0.28 -3.20 -4.34", "O 3.02 -4.84 -1.54", "H -4.49 1.51 -0.57", "O 5.37 -0.72 -2.97", "Si 1.83 -5.26 -2.53", "O 4.47 -2.73 -1.51", "O 0.23 3.68 -2.75", "Si 5.65 -1.62 -1.62", "O 5.36 3.93 -1.13", "O -1.21 -3.73 -4.09", "O -1.59 4.29 -1.04", "Si -0.57 2.65 -3.73", "O -2.07 2.67 -3.11", "Si -0.44 -0.18 -4.82"]}, "run_times": ["the ground state of a slab in VASP, in PBEsol and then r²SCAN and then HSE06, with its answer to a field (130 atoms): 806 s on 16 vCPUs (AMD EPYC).", "a core hole of a slab in VASP, in PBEsol and then r²SCAN and then HSE06, 4 runs (130 atoms): 704 to 746 s each on 16 vCPUs (AMD EPYC)."]}